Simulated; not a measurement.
{"formula": "LaSbO2Se", "space_group": "Cmcm", "property": "orbital make-up of the electronic states", "method": {"name": "r²SCAN, with Löwdin's projections of the states", "program": "our DFT code", "known_error": "In our tests on 61 crystals, our DFT code and VASP agreed within 0.05 eV on a centre and 1 point on a share nine times in ten, but another choice of orbitals often changes a share by 10 to 60% of itself, and typically moves a centre by 0.1 eV, or by 0.3 for an early metal's d and 0.7 for a metal's p."}, "notes": ["Our DFT code projects the states on free atoms' orbitals, made orthogonal by Löwdin's method, and our own script averages over energy, so counts and shares are approximate.", "A shell's centre is the mean energy of the middle 80% of its filled states, over all its element's atoms, and its marks are the means around their 10% and 90% points. Its count includes its share of the bonds, so a formally empty shell has one too.", "What a shell has below the lowest energy that is counted, as in the 2s bands of N, O and F, is left out, so its count can be short.", "Energies are from the valence-band top, and states are counted down to −12 eV, or −17 for Sb 5s. A shell may have gaps between its marks, so its centre is a mean and needn't be a level. Weight in a distant band can pull a mark far out, and the centre too.", "The shares of the highest filled and the lowest empty state are means over any states that are degenerate with them. Those within 0.3 eV can differ, since a flatter band nearby can outweigh that state.", "The rest of the states lies in shells that aren't named, such as most elements' outer s, or in no orbital, as between the atoms. Most metals' empty p shells aren't projected on, so their neighbours' counts and shares take in part of that weight.", "The d shell of La is wide enough to take in part of the neighbours' states, so its weight in the filled states can be too high.", "The f shell of La is empty in the free atom, so its count is mixed in from other states, and its weight in the filled states depends much on the projection.", "r²SCAN puts the empty f levels of La too low, so their share of the lowest empty states can be too high.", "These states are calculated without spin–orbit coupling, which would split Sb 5p and Se 4p.", "The remaining notes are on the crystal's structure and ground state.", "The gap in r²SCAN is typically 20 to 30% too narrow, by our tests."], "structure": {"cell": {"a": 5.582, "b": 12.04, "c": 5.487}, "sites": [["La", "4c", 0, 0.1264, 0.25], ["Sb", "4c", 0, 0.4185, 0.25], ["O", "8e", 0.2689, 0, 0], ["Se", "4c", 0, 0.7541, 0.25]], "relaxed_in": "r²SCAN", "starting_structure": "a calculated one from the Alexandria database"}, "values": {"filled_shells": {"La 5d": {"electrons_per_atom": 1.5, "centre_eV": -3.05, "lower_mark_eV": -8.9, "upper_mark_eV": -0.5}, "La 4f": {"electrons_per_atom": 0.2, "centre_eV": -1.77, "lower_mark_eV": -5.4, "upper_mark_eV": -0.2}, "Sb 5s": {"electrons_per_atom": 1.5, "centre_eV": -6.88, "lower_mark_eV": -9.9, "upper_mark_eV": -0.3}, "Sb 5p": {"electrons_per_atom": 1.6, "centre_eV": -4.26, "lower_mark_eV": -6.2, "upper_mark_eV": -1.3}, "O 2p": {"electrons_per_atom": 4.9, "centre_eV": -3.79, "lower_mark_eV": -6.6, "upper_mark_eV": -2.0}, "Se 4p": {"electrons_per_atom": 4.7, "centre_eV": -1.03, "lower_mark_eV": -2.9, "upper_mark_eV": -0.2}}, "shares_within_0.3_eV_of_the_valence_band_top_percent": {"Se 4p": 61, "O 2p": 12, "Sb 5s": 12, "La 5d": 6, "Sb 5p": 4, "La 4f": 2, "the rest": 3}, "shares_within_0.3_eV_of_the_conduction_band_bottom_percent": {"La 5d": 29, "Sb 5p": 28, "Sb 5s": 7, "O 2p": 7, "La 4f": 4, "Se 4p": 3, "the rest": 21}, "shares_of_the_highest_filled_state_percent": {"Se 4p": 80, "Sb 5s": 6, "O 2p": 6, "La 4f": 2, "La 5d": 2, "Sb 5p": 1, "the rest": 2}, "shares_of_the_lowest_empty_state_percent": {"La 5d": 32, "Sb 5p": 29, "Sb 5s": 8, "O 2p": 5, "La 4f": 2, "the rest": 24}}, "ground_state": {"method": "r²SCAN", "program": "our DFT code", "energy_above_hull_meV_per_atom": 47, "magnetic_order": "none"}, "run_times": {"this_property": ["Our DFT code, r²SCAN single point with density of states (10 atoms, 5×5×5 k-mesh, 1,210-point k-mesh for the density of states): 14 s on 16 vCPUs (AMD EPYC)."]}}